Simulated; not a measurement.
{"property": "core-level binding energies and their shifts (XPS)", "surface": "bare hexagonal La₂O₃(0001)", "species": "aniline (aniline), adsorbed whole. Its N is bonded to 1 La of the surface; 3 of its C are each bonded to 1 La of the surface. It donates 2 hydrogen bonds. Within the slab 1 La–O bond formed.", "structure_from": "r²SCAN+rVV10 in our DFT code relaxed it, after a search with a learned potential. It's the lowest structure found in which the adsorbate stays whole, and its reactions, which may lead lower, weren't searched for. In that functional it lies at -1.16 eV from the clean slab and the free adsorbate.", "series": ["Core levels after adsorption of aniline on bare oxides, changing the oxide", "Core levels after adsorption of aniline on hexagonal La₂O₃(0001), changing how the surface is ended"], "slab": "The slab was cut from the bulk crystal, with 2 layers of five planes, of which the lowest is held. Its back is bare and relaxed. Here its cell has 54 O, 36 La, N, 6 C and 7 H in all, on 1.20 nm², which makes 0.83 of the added species per nm².", "definition": "A binding energy is the energy that takes one electron out of that atom's core shell, with the other electrons relaxed and the nuclei held, as in the main line of an X-ray photoelectron spectrum (XPS). It counts from the clean face's vacuum level, with the substrate's own lines held where they are on the clean face, as spectra are aligned in practice. A measured spectrum counts from the sample's Fermi level, and so lies several eV lower, so it's the distances between the lines here, the substrate's included, that compare with one. A shift is this line less the other, so that a positive one is a higher binding energy. Its initial-state part is the change in the depth of the shell's Kohn–Sham level without a hole, and its final-state part is the rest, which is negative where the hole is better screened. Satellites, multiplets and vibrations are left out.", "method": "Plane-wave PAW DFT in VASP 6.6.1, in r²SCAN, HSE06 and PBEsol, all on that one structure, with a cutoff of 450 eV, real-space projectors, Gaussian smearing of 0.05 eV, the Γ point, and the Coulomb kernel cut off across the vacuum. The PAW files are O, La, N_GW, C and H. Each energy is the difference of two self-consistent total energies, with and without the hole (ΔSCF). The hole is spherical and has no spin, and the rest of the core is frozen. The runs have no spin. The electron leaves the slab. Our own classical correction turns the thin slab, with a hole in every cell, into a thick solid with one hole. It treats the hole as a charge in a layered dielectric (after Komsa and Pasquarello, Phys. Rev. Lett. 110, 095505, 2013), whose permittivity is the slab's own answer to a field in r²SCAN. With a hole the bands' fillings are held, with few or no empty bands, so VASP's warnings of too few bands and of their order are expected. The energy is minimised until a step gains under 3 meV, or for at most 16 steps (twice, if those still gain over 30), in PBEsol from the ground state's orbitals, and then in each other functional from the last one's. That aims at the state which grows out of the ground state, though where the hole pulls an empty level down, electrons can drift into it. Charges are Bader's, from critic2, and count the hole's own. They're only a rough guide to a shift, since a hole makes its atom's basin swell, and the border between two atoms of one element moves easily. So a species' gain of Bader electrons overstates what the hole draws from the slab, most of all where its atom is bonded to the surface. A bond here is a distance within about 0.4 Å of the sum of two covalent radii.", "scale": "The calculation gives only differences, so each functional is made to match one measured line of each element, which no shift depends on: N 1s at 405.52 eV in NH3 gas (as given by Jana and Herbert, 2023); C 1s at 290.84 eV in CH4 gas (as given by Wang and Chong, 2025); O 1s at 539.9 eV in H2O gas (as given by Ozaki et al., 2016).", "known_errors": "Our lab check was on OH, water and small molecules on oxides, half of them on TiO₂. r²SCAN missed 14 measured shifts between two lines of one element in one sample by 0.30 eV on average, or 11% of their mean size (HSE06 by 0.31 eV and PBEsol by 0.29 eV), and by 1.1 at most, and had the right sign in 14 of the 14 of 0.2 eV or more. It missed 4 distances between lines of unlike elements by 0.34 eV on average, or 0.16% (HSE06 by 0.26 eV and PBEsol by 0.53 eV), and by 0.5 at most. That met our own marks. It had no case like this one, with such a species on this sort of substrate, so these values' errors may be larger. On the molecules by which we chose the PAW files, r²SCAN's shifts differed on average from those of all-electron PySCF, whose whole core relaxes, by 0.04 eV for N (1%; 8 molecules; 0.02 eV in the final-state part alone), 0.05 eV for C (1%; 10 molecules; 0.03 eV in the final-state part alone) and 0.03 eV for O (2%; 8 molecules; 0.05 eV in the final-state part alone). In tests on a few insulators and semiconductors, a line moved by 0.03 eV on average and 0.16 at most with the holes twice as far apart, at the same coverage (21 holes, in PBEsol); by 0.03 eV on average and 0.10 at most with a thicker slab (9 holes, in PBEsol); by 0.01 eV on average and 0.08 at most with a finer k-mesh (15 holes, in PBEsol); by 0.03 eV on average and 0.13 at most with a cutoff of 600 eV and exact projectors (9 holes, in r²SCAN). Between our thin slabs of one compound, the distance of the substrate's own lines from each other varies by up to about 0.4 eV (0.7 in SrTiO₃). No shift of a surface species from a free molecule was checked against measurements, and such a one also has the error of the face's vacuum level. The lines are for this coverage, and include the field of the species in the other cells. In three PBEsol tests outside metals, a quarter of the coverage moved a line by 0.14 to 0.37 eV, or 14 to 27% of the species' change to the vacuum level. A line also depends on its structure: bonds 0.02 Å shorter moved one molecule's Hf 4f by 0.22 eV.", "not_calculated": "La's line, which charge transfer splits in two.", "substrate": {"about": "Its own lines are of a hole on one atom near the clean slab's middle, which is only 5 Å under its outermost atoms, moved by their initial-state shifts to the mean of that element's atoms there.", "doubt": "The energy of the hole in O was slow to settle, so such a line, and the shifts from it, are less sure.", "binding_energy_eV": {"O 1s": {"r²SCAN": 533.14, "HSE06": 533.09, "PBEsol": 533.43}}, "electronic_permittivity_in_the_slab's_middle_in_r²SCAN": 4.4, "change_of_the_vacuum_level_from_the_clean_face's_in_r²SCAN_eV": -0.11}, "lines": [{"line": "N 1s", "atom": "N1", "which_is": "N in aniline, bonded to 2 H and C, and to La of the surface", "atoms_like_it_with_itself": 1, "bond_lengths_ang": {"H": [1.02, 1.02], "C": [1.38], "surface La": [2.97]}, "hydrogen_bonds": ["donated to O, 2.15 Å from the H", "donated to O, 2.16 Å from the H"], "height_over_the_clean_face's_outermost_heavy_atom_ang": 2.3, "doubt": "Its energy was slow to settle, as La₂O₃'s is without a hole too, and so is a little less sure.", "binding_energy_eV": {"r²SCAN": 404.1, "HSE06": 404.13, "PBEsol": 404.06}, "shifts": [{"from": "free aniline's N bonded to 2 H and C", "eV": {"r²SCAN": -1.18, "HSE06": -1.15, "PBEsol": -1.25}, "initial-state_part_in_r²SCAN_eV": 0.35, "final-state_part_in_r²SCAN_eV": -1.53}], "in_r²SCAN": {"bader_charge_without_and_with_the_hole_e": [-1.36, -1.29], "species'_gain_of_bader_electrons_with_the_hole": 0.16, "correction_for_the_hole's_images_already_included_eV": 3.16}}, {"line": "C 1s", "atom": "C2", "which_is": "C in aniline, bonded to N and 2 C, and to La of the surface", "atoms_like_it_with_itself": 1, "bond_lengths_ang": {"N": [1.38], "C": [1.41, 1.41], "surface La": [3.18]}, "height_over_the_clean_face's_outermost_heavy_atom_ang": 2.3, "doubt": "Its energy was slow to settle, as La₂O₃'s is without a hole too, and so is a little less sure.", "binding_energy_eV": {"r²SCAN": 290.95, "HSE06": 291.09, "PBEsol": 290.94}, "shifts": [{"from": "free aniline's C bonded to N and 2 C", "eV": {"r²SCAN": -0.38, "HSE06": -0.32, "PBEsol": -0.46}, "initial-state_part_in_r²SCAN_eV": 0.81, "final-state_part_in_r²SCAN_eV": -1.19}], "in_r²SCAN": {"bader_charge_without_and_with_the_hole_e": [0.37, -0.82], "species'_gain_of_bader_electrons_with_the_hole": 0.16, "correction_for_the_hole's_images_already_included_eV": 3.18}}, {"line": "C 1s", "atom": "C3", "which_is": "C in aniline, bonded to H and 2 C, and to La of the surface", "atoms_like_it_with_itself": 2, "bond_lengths_ang": {"H": [1.09], "C": [1.39, 1.39], "surface La": [3.16]}, "height_over_the_clean_face's_outermost_heavy_atom_ang": 2.4, "doubt": "Its energy was slow to settle, as La₂O₃'s is without a hole too, and so is a little less sure.", "binding_energy_eV": {"r²SCAN": 289.73, "HSE06": 289.86, "PBEsol": 289.72}, "shifts": [{"from": "free aniline's C bonded to H and 2 C (the mean of 2 such atoms, at 290.08 eV in r²SCAN)", "eV": {"r²SCAN": -0.34, "HSE06": -0.29, "PBEsol": -0.41}, "initial-state_part_in_r²SCAN_eV": 0.83, "final-state_part_in_r²SCAN_eV": -1.17}], "in_r²SCAN": {"bader_charge_without_and_with_the_hole_e": [-0.05, -1.26], "species'_gain_of_bader_electrons_with_the_hole": 0.15, "correction_for_the_hole's_images_already_included_eV": 3.2}}, {"line": "C 1s", "atom": "C4", "which_is": "C in aniline, bonded to H and 2 C", "atoms_like_it_with_itself": 3, "bond_lengths_ang": {"H": [1.08], "C": [1.39, 1.41]}, "height_over_the_clean_face's_outermost_heavy_atom_ang": 2.4, "doubt": "Its energy was slow to settle, as La₂O₃'s is without a hole too, and so is a little less sure.", "binding_energy_eV": {"r²SCAN": 289.48, "HSE06": 289.57, "PBEsol": 289.49}, "shifts": [{"from": "free aniline's C bonded to H and 2 C (the one at 289.86 eV in r²SCAN, 1.39 and 1.40 Å from its heavy neighbours)", "eV": {"r²SCAN": -0.39, "HSE06": -0.34, "PBEsol": -0.47}, "initial-state_part_in_r²SCAN_eV": 0.84, "final-state_part_in_r²SCAN_eV": -1.23}], "in_r²SCAN": {"bader_charge_without_and_with_the_hole_e": [-0.05, -1.25], "species'_gain_of_bader_electrons_with_the_hole": 0.14, "range_of_the_like_atoms'_initial-state_shifts_from_this_one_eV": [-0.1, 0.0], "correction_for_the_hole's_images_already_included_eV": 3.2}}, {"line": "O 1s", "atom": "O5", "which_is": "surface O bonded to 4 La", "atoms_like_it_with_itself": 1, "bond_lengths_ang": {"La": [2.35, 2.35, 2.35, 2.8]}, "height_over_the_clean_face's_outermost_heavy_atom_ang": -0.7, "doubt": "Its energy was slow to settle, as La₂O₃'s is without a hole too, and so is a little less sure.", "binding_energy_eV": {"r²SCAN": 532.97, "HSE06": 532.93, "PBEsol": 533.25}, "shifts": [{"from": "the substrate's own line", "eV": {"r²SCAN": -0.17, "HSE06": -0.16, "PBEsol": -0.18}, "initial-state_part_in_r²SCAN_eV": -0.23, "final-state_part_in_r²SCAN_eV": 0.06}], "in_r²SCAN": {"bader_charge_without_and_with_the_hole_e": [-1.36, -0.85], "correction_for_the_hole's_images_already_included_eV": 2.8}}], "agreement_of_the_functionals": {"shifts_whose_sign_they_agree_on": 5, "shifts_whose_sign_they_disagree_on": 0, "their_mean_span": "0.10 eV, or 21% of the shifts' mean size"}, "clean_face's_top_atoms'_binding_energies_in_r²SCAN_eV": ["O bonded to 3 La, 0.0 Å deep: 533.11", "O bonded to 6 La, 2.1 Å deep: 532.89"], "structure": {"about": "In Å, with z along the outward normal. The atoms with lines are numbered, and the rest of the species and the slab's nearest atoms follow.", "cell_ang": [[11.786, 0.0, 0.0], [-5.893, 10.207, 0.0], [0.0, 0.0, 23.0]], "atoms": ["N1 0.00 0.00 0.00", "C2 0.01 -1.38 0.06", "C3 1.23 -3.47 0.12", "C4 1.22 -2.09 0.09", "O5 0.01 -2.69 -3.00", "C -1.19 -2.10 0.09", "C -1.17 -3.49 0.13", "C 0.03 -4.19 0.12", "H -0.86 0.44 -0.32", "H 0.86 0.45 -0.31", "H -2.14 -1.57 0.09", "H -2.11 -4.03 0.17", "H 0.04 -5.27 0.15", "H 2.17 -4.00 0.17", "H 2.16 -1.54 0.09", "O -1.95 0.73 -2.15", "O 1.96 0.73 -2.15", "La -2.03 -3.86 -2.90", "La 2.04 -3.86 -2.90", "La 0.01 -0.34 -2.95", "La 0.01 -2.69 -5.79", "O 0.01 -5.22 -4.43", "O -2.18 -1.39 -4.41", "O 2.19 -1.39 -4.41", "O -3.93 -2.70 -2.21", "O 3.94 -2.70 -2.21", "O -1.97 -6.09 -2.21", "O 1.99 -6.09 -2.21", "La 0.01 -7.20 -2.86"]}, "run_times": ["the ground state of a slab in VASP, in PBEsol and then r²SCAN and then HSE06, with its answer to a field (104 atoms): 4,248 s on 16 vCPUs (Intel Xeon).", "a core hole of a slab in VASP, in PBEsol and then r²SCAN and then HSE06, 5 runs (104 atoms): 1,415 to 3,167 s each on 16 vCPUs (AMD EPYC, Intel Xeon)."]}